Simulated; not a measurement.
{"formula": "MgNiGa4O8", "space_group": "R3m", "property": "Bader charges", "method": {"name": "r²SCAN+U (U = 2.4 eV on Ni), with Bader's analysis of the density", "program": "our DFT code", "known_error": "In our tests on over 100 crystals, our DFT code's and VASP's mean charges of an element differed by 0.01 e in the median, and by about 0.3 e at most, in perchlorates, where our DFT code's match a calculation with all the electrons."}, "notes": ["Sites are numbered by element in the order of the structure's list, and are given only where an element's atoms differ by 0.05 e or more.", "A Bader charge is not an oxidation state: in a salt it's usually smaller, and in an alloy it also counts how the atoms share the space.", "Our own script averages the atoms' charges, and gives any maximum of the density on a bond between two like atoms of a non-metal or metalloid to those atoms.", "The remaining notes are on the crystal's structure and ground state.", "In our tests on oxides of divalent Mn or Ni, the gap in r²SCAN with a U was mostly too narrow, by up to 1.8 eV.", "r²SCAN+U can choose the wrong magnetic order, or give one to a crystal that really has none."], "values": {"mean_charges_e": {"Mg": 1.75, "Ni": 1.31, "Ga": 1.98, "O": -1.37}, "charges_of_unlike_sites_e": {"Ga1": 1.93, "Ga2": 1.99, "O1": -1.43, "O2": -1.34, "O3": -1.32, "O4": -1.41}, "mean_basin_volumes_Å3": {"Mg": 5.1, "Ni": 8.4, "Ga": 7.5, "O": 12.5}}, "structure": {"cell": {"a": 5.879, "c": 14.365}, "sites": [["Mg", "3a", 0, 0, 0], ["Ni", "3a", 0, 0, 0.3761], ["Ga", "3a", 0, 0, 0.7567], ["Ga", "9b", 0.1628, 0.8372, 0.2121], ["O", "3a", 0, 0, 0.136], ["O", "3a", 0, 0, 0.6229], ["O", "9b", 0.1585, 0.8415, 0.4672], ["O", "9b", 0.1788, 0.8212, 0.9533]], "relaxed_in": "r²SCAN+U (U = 2.4 eV on Ni)", "starting_structure": "a calculated one from the Alexandria database"}, "ground_state": {"method": "r²SCAN+U", "program": "our DFT code", "energy_above_hull_meV_per_atom": 30, "magnetic_order": "antiferromagnetic"}, "run_times": {"this_property": ["Our DFT code, r²SCAN+U single point with Bader charges (28 atoms, 200 k-points, spin-polarised): 55 s on 16 vCPUs (AMD EPYC)."]}}